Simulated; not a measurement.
{"formula": "Ag2SnTe2Se", "space_group": "Cmc2_1", "property": "point defect", "of": {"defect": "Sn vacancy"}, "method": {"name": "r²SCAN+rVV10 supercell at one k-point, searched from several starting structures in PBEsol, corrected for its size, and set against HSE06's band edges", "program": "VASP 6.6.1, with our DFT code for the band edges and the permittivity, and pydefect 0.10.1 for the correction"}, "notes": ["Only the nearest neighbours are listed, so longer bonds may be left out.", "The remaining notes are on the crystal's structure and ground state.", "The ground state's two gaps alone don't show whether spin–orbit coupling has inverted the bands.", "r²SCAN+rVV10 puts Cu's and Ag's filled d levels too high, so such a compound's gap is typically 0.6 to 1.1 eV too narrow, and can close."], "caution": "Some of these results are doubtful; see the notes after them.", "values": {"host_band_gap_eV": 0.54, "stable_charges": [0, -1], "transition_levels": [{"charges": "0/-1", "above_valence_band_eV": 0.39, "below_conduction_band_eV": 0.14}], "formation_energy_with_fermi_level_at_valence_band_top_eV": {"0": 0.96, "-1": 1.35, "-2": 2.12}, "formation_energy_with_fermi_level_in_mid_gap_eV": 0.96, "growth_for_these_energies": {"favours_the_defect": "most", "chemical_potentials_from_elements_at_0_K_eV": {"Sn": -0.71}, "in_equilibrium_with": ["the phases into which the crystal would decompose, in its place", "elemental Te", "solid Ag₂Te from the Materials Project", "solid AgSnTe₂ (structure by analogy)"]}, "unpaired_electrons": {"0": 0, "-1": 1}}, "structure": {"cell": {"a": 13.449, "b": 7.629, "c": 7.246}, "sites": [["Ag", "8b", 0.1559, 0.1683, 0], ["Sn", "4a", 0, 0.3402, 0.494], ["Te", "8b", 0.1681, 0.1746, 0.379], ["Se", "4a", 0, 0.3385, 0.8631]], "relaxed_in": "r²SCAN+rVV10", "starting_structure": "a calculated one from the Alexandria database"}, "ground_state": {"method": "r²SCAN+rVV10", "program": "our DFT code", "energy_above_hull_meV_per_atom": 58, "magnetic_order": "none"}, "notes_on_the_results": {"notes": ["Charges from +2 to −4 were calculated, in a supercell of 48 atoms whose images lie 10.5 Å apart. There, at one mean-value k-point, away from Γ, VASP relaxed 41 defect structures with PBEsol, and then, with r²SCAN+rVV10, the best at each charge that the defect held. A relaxation stops, often at its first step in the second functional, once it is predicted to gain under 4 meV more in the first or 8 meV in the second, and that gain is counted. One that runs out of steps may have up to 50 meV left. The size correction (after Kumagai and Oba) uses a static permittivity of 12.0 to 14.3 by axis, from our DFT code's perturbation theory with r²SCAN. That functional gives this crystal a direct gap of only 0.20 eV, so the permittivity is a rough one, from a coarse k-mesh that avoids the points of high symmetry.", "Aligned by the mean electrostatic potential, HSE06's valence-band top lies 0.27 eV below r²SCAN+rVV10's, and its conduction-band bottom 0.11 eV above r²SCAN+rVV10's, whose gap is 0.15 eV with the supercell's settings. These values leave out spin–orbit coupling, which narrows the ground state's gap by 0.09 eV. Unless it is said below, a deep level stays put while those edges move, so its depth changes by that edge's shift.", "At a charge of −1, with one unpaired electron and 50% of the atoms' spin on two Te, its 2 nearest Se (at first 2.63 to 2.67 Å away) move about 0.35 Å inwards, and its 2 nearest Te (at first 2.72 Å away) move about 0.55 Å inwards, and two Te have formed a bond of 2.75 Å. At a charge of 0, one Te atom nearby moves 1.0 Å, and then has 1 Te at 2.70 Å and 2 Ag at 2.73 Å, while one other Te atom moves 1.0 Å.", "These energies put the crystal 58 meV per atom above its competing phases of other formulas, so it is taken as level with them, which narrows the chemical potentials' range or fixes them.", "At a charge of +2 and 0 at least one starting structure didn't settle, or rearranged the whole cell, and is left out. At a charge of −2 or above, the vacancy's holes can bond the anions around it in many ways. So further starting structures brought those anions together, or moved one towards the empty site. The most promising new structures, if any, were also relaxed in r²SCAN+rVV10, and count where it finds them clearly lower. A still lower one isn't ruled out. Not every starting structure settled in the search for a distortion that traps a hole at a charge of −2, so a lower state at a charge of −1 may have been missed.", "With the Fermi level at the valence-band top, the formation energy is 2.51 eV at a charge of +2. By these runs that charge is never stable, and in a larger cell the defect may not keep it.", "No growth is in equilibrium with so unstable a crystal. Its own atoms' chemical potentials are on average 0.06 eV higher than those that are used, and one element's may be many times that, which would shift the formation energies, but not the levels."], "on_the_method": {"known_error": "This sort of defect wasn't checked systematically, but donors' levels deeper than 0.1 eV were 0.4 eV from measured ones on average, and anion vacancies' 0.6 eV; formation energies were 0.5 eV off for Schottky and Frenkel pairs, nearly all in halides, and a like calculation of neutral oxygen vacancies was 0.8 eV off."}}, "run_times": {"this_property": ["Our DFT code, r²SCAN single point, 2 runs (12 atoms): 32 s (36 k-points) and 43 s (5×5×5 k-mesh) on 4 vCPUs (Intel Xeon).", "Our DFT code, r²SCAN single point with band energies, 2 runs (12 atoms, 72 k-points): 37 s (bands at 11 k-points) and 3.5 min (bands at 76 k-points) on 4 vCPUs.", "Our DFT code, HSE06 single point with band energies, 2 runs (12 atoms, 48 k-points): 4.6 min (bands at 2 k-points) and 5.1 min (bands at 4 k-points) on 16 vCPUs (AMD EPYC).", "Our DFT code, HSE06 single point (12 atoms, 48 k-points): 3.4 min on 16 vCPUs (AMD EPYC).", "Our DFT code, r²SCAN single point with band energies (12 atoms, 64 k-points, bands at 4 k-points): 21 s on 4 vCPUs (AMD EPYC).", "Our DFT code, r²SCAN DFPT permittivity and Born charges with their ground state (12 atoms, 3×3×3 k-mesh): 3.4 min on 16 vCPUs (AMD EPYC).", "Our DFT code, r²SCAN DFPT Γ-point phonons with their ground state (12 atoms, 3×3×3 k-mesh): 40 min on 16 vCPUs (AMD EPYC).", "pydefect, finite-size charge corrections, 30 runs: 2 to 3 s each on 4 vCPUs (AMD EPYC), summing to 63 s.", "Its runs, timed or not, include those on the perfect crystal, and any on an element, but not those behind its hull of competing phases."]}}